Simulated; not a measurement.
{"formula": "Hf2ZrNiPd3As4", "space_group": "Pm", "property": "electric field gradients and quadrupole couplings", "method": {"name": "r²SCAN", "program": "our DFT code", "known_error": "In our tests on 74 crystals, 83 quadrupole couplings of various elements lay typically 10% from the measured ones, and within 25% four times in five, though small ones can be far off."}, "notes": ["The gradients are for atoms at rest. Vzz is the tensor's principal value of largest size. A coupling is the size of eQVzz/h, for the isotope's tabulated quadrupole moment Q (Stone, IAEA, INDC(NDS)-0833, 2021). A site's number counts its element's sites in the structure's order.", "Spin–orbit coupling is left out, which can move the gradients at and beside Hf. In our tests it moved some heavy elements' by next to nothing, and Bi's in Bi₂Se₃ by over half.", "The gradient at Ni is less sure than the known error says. In our repeats of gradients over 0.3 × 10²¹ V/m² that passed our other checks, our DFT code's and VASP's sizes differed by over a quarter at 17 of 48 sites of Ni and 12 of 44 of Ir, against 4% of all others."], "caution": "Some of these results are doubtful; see the notes after them.", "structure": {"cell": {"a": 6.55, "b": 3.86, "c": 7.644, "beta": 91.83}, "sites": [["Hf", "1a", 0, 0, 0], ["Hf", "1b", 0.4323, 0.5, 0.4998], ["Zr", "1a", 0.5042, 0, 0.8748], ["Ni", "1b", 0.8147, 0.5, 0.7482], ["Pd", "1a", 0.1094, 0, 0.62], ["Pd", "1a", 0.6031, 0, 0.2586], ["Pd", "1b", 0.3276, 0.5, 0.1291], ["As", "1a", 0.1881, 0, 0.3087], ["As", "1a", 0.7204, 0, 0.5763], ["As", "1b", 0.2048, 0.5, 0.8113], ["As", "1b", 0.7312, 0.5, 0.0588]], "relaxed_in": "r²SCAN", "starting_structure": "a calculated one from the Open Quantum Materials Database"}, "values": {"sites": {"Hf1": {"Vzz_1e21_V_per_m2": -4.75, "asymmetry": 0.27, "isotope": "177Hf", "quadrupole_coupling_size_MHz": 387, "highest_NQR_line_MHz": 82.3}, "Hf2": {"Vzz_1e21_V_per_m2": 11.8, "asymmetry": 0.97, "isotope": "177Hf", "quadrupole_coupling_size_MHz": 964, "highest_NQR_line_MHz": 186}, "Zr": {"Vzz_1e21_V_per_m2": -2.58, "asymmetry": 0.31, "isotope": "91Zr", "quadrupole_coupling_size_MHz": 11.0, "highest_NQR_line_MHz": 3.23}, "Ni": {"Vzz_1e21_V_per_m2": 1.27, "asymmetry": 0.13, "isotope": "61Ni", "quadrupole_coupling_size_MHz": 4.99, "highest_NQR_line_MHz": 2.5}, "Pd1": {"Vzz_1e21_V_per_m2": null}, "Pd2": {"Vzz_1e21_V_per_m2": null}, "Pd3": {"Vzz_1e21_V_per_m2": null}, "As1": {"Vzz_1e21_V_per_m2": -14.3, "asymmetry": 0.91, "Vzz_axis": "towards a neighbouring Hf", "isotope": "75As", "quadrupole_coupling_size_MHz": 108, "highest_NQR_line_MHz": 60.8}, "As2": {"Vzz_1e21_V_per_m2": 3.14, "asymmetry": 0.17, "Vzz_axis": "at 63° to its shortest bond (to Ni)", "isotope": "75As", "quadrupole_coupling_size_MHz": 23.6, "highest_NQR_line_MHz": 11.9}, "As3": {"Vzz_1e21_V_per_m2": 6.45, "asymmetry": 0.18, "Vzz_axis": "towards a neighbouring Pd", "isotope": "75As", "quadrupole_coupling_size_MHz": 48.5, "highest_NQR_line_MHz": 24.4}, "As4": {"Vzz_1e21_V_per_m2": 13.1, "asymmetry": 0.22, "Vzz_axis": "towards a neighbouring Ni", "isotope": "75As", "quadrupole_coupling_size_MHz": 98.2, "highest_NQR_line_MHz": 49.5}}}, "ground_state": {"method": "r²SCAN", "program": "our DFT code", "energy_above_hull_meV_per_atom": 20, "magnetic_order": "none"}, "notes_on_the_results": {"notes": ["In 10²¹ V/m², Vzz comes out as −4.38 (asymmetry 0.32) at Pd1, −4.84 (asymmetry 0.22) at Pd2 and +4.0 (asymmetry 0.12) at Pd3. That isn't given as a value, since it's what is left of large parts that cancel, on which our codes have disagreed.", "By Löwdin's projections, As1's p orbital along the axis of Vzz holds 1.35 electrons, and the two across it 1.20 each on average; As3's p orbital along the axis of Vzz holds 1.27 electrons, and the two across it 1.30 each on average; As4's p orbital along the axis of Vzz holds 1.21 electrons, and the two across it 1.31 each on average. These counts move charge from anions to cations, so they compare only between sites with like neighbours, and to about 0.03 electron. In our tests an imbalance of under 0.2 electron followed the gradient poorly.", "At Hf1, Hf2, Zr and Ni, a coarser mesh of k-points may change the gradient by up to a quarter, or by 0.04 × 10²¹ V/m² where it is small.", "Where the asymmetry is near 1, Vzz's sign and axis say little."]}, "run_times": {"this_property": ["Our DFT code, r²SCAN single point with electric field gradients, 2 runs (11 atoms): 25 s (480 k-points) and 34 s (924 k-points) on 16 vCPUs (AMD EPYC).", "Our DFT code, r²SCAN single point (11 atoms, 480 k-points): 58 s on 16 vCPUs (Intel Xeon).", "Together these used 31 vCPU-minutes."]}}